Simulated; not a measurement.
{"formula": "Ba3GeS5", "space_group": "Pnma", "property": "an insulator's quasiparticle gap, as photoemission measures it", "method": {"name": "G₀W₀, starting from the crystal as relaxed in r²SCAN+rVV10", "program": "dft", "settings": {"start": "r²SCAN"}, "as_run": ["G₀W₀ from r²SCAN, by the DFT code, on the structure that r²SCAN+rVV10 relaxed in the DFT code, with the screening's full dependence on frequency and without spin–orbit coupling or phonons."], "by_quantity": ["band gap, least direct gap: G₀W₀ from r²SCAN"], "in_general": "One step of many-body perturbation theory corrects a starting functional's band edges for screened exchange and correlation. Excitons, phonons and spin–orbit coupling, which usually lower absorption edges, are left out. Started from r²SCAN it averaged 0.1 eV above 24 simple solids' measured gaps, and started from HSE06 0.3, scattering by 0.2. From r²SCAN, shallow filled d levels left gaps too narrow, by 1.4 eV in CuCl and 0.5 in ZnO, probably partly because our basis is incomplete. The DFT code calculates the quasiparticle levels. Our own scripts extrapolate them in plane waves and k-points, interpolate the corrections onto the crystal's denser bands, and for heavy atoms may estimate spin–orbit coupling from its effect in r²SCAN."}, "notes": ["G₀W₀ from r²SCAN, by the DFT code, on the structure that r²SCAN+rVV10 relaxed in the DFT code, with the screening's full dependence on frequency and without spin–orbit coupling or phonons."], "values": {"band_gap_by_G₀W₀_from_r²SCAN_in_eV": 3.82, "least_direct_gap_by_G₀W₀_from_r²SCAN_in_eV": 3.91, "excess_of_the_least_direct_gap_over_the_band_gap_by_G₀W₀_from_r²SCAN_in_eV": 0.09}, "structure": {"cell": {"a": 12.001, "b": 9.564, "c": 8.599}, "sites": [["Ba", "4c", 0.0203, 0.25, 0.1128], ["Ba", "8d", 0.182, 0.0179, 0.5761], ["Ge", "4c", 0.4008, 0.25, 0.8054], ["S", "4c", 0.2188, 0.25, 0.8493], ["S", "4c", 0.2657, 0.25, 0.3182], ["S", "4c", 0.4988, 0.25, 0.0201], ["S", "8d", 0.0557, 0.5593, 0.1801]], "relaxed_in": "r²SCAN+rVV10", "starting_structure": "a measured one from the Crystallography Open Database"}, "notes_on_the_results": {"notes": ["Band gap by G₀W₀: 3.82 eV, indirect, from Γ to the zone-boundary point k = (0, 0, 0.5). The least direct gap is 3.91 eV, at a point near k = (0, 0, 0.33). Here k is in the reciprocal axes of the conventional cell.", "In r²SCAN without rVV10, G₀W₀'s two edge states lie 2.53 eV apart. With bare exact exchange in place of r²SCAN's exchange and correlation they would lie 9.5 eV apart, so screening takes back 5.7 eV. The quasiparticles' weights Z are 0.77 at the top and 0.80 at the bottom.", "Convergence: 8 k-points, with the screening and the empty bands cut off at 100 eV, give an unconverged 3.82 eV. Extrapolating the mesh, from 4 and 8 points, changes that by 0.00 eV. Extrapolating the basis, by runs with harder PAW files and cutoffs of up to 260 eV on a coarser mesh, and by a remainder that is fitted to higher cutoffs in small cells, changes it by 0.00 eV. The numerical error is about ±0.05 eV, mostly from the basis.", "Spin–orbit coupling changes r²SCAN's gap by under 0.02 eV."], "on_the_method": {"caveats": ["The numerical error is about ±0.05 eV, mostly from the basis."], "uncertainty_of_the_calculation": {"band gap": "0.05 eV"}}}, "run_times": {"this_calculation": ["G₀W₀@r²SCAN quasiparticle energies with their ground state, 3 runs (36 atoms): from 20 s (1 k-point, 2,389 bands, 100 eV screening cutoff) to 77 s (4 k-points, 2,389 bands, 100 eV screening cutoff) on 16 vCPUs (AMD EPYC), summing to 2.3 min.", "G₀W₀@r²SCAN quasiparticle energies with their ground state, 3 runs (36 atoms): from 1.9 min (1 k-point, 4,898 bands, 165 eV screening cutoff) to 4.6 min (1 k-point, 9,544 bands, 260 eV screening cutoff) on 60 vCPUs (AMD EPYC), summing to 8.9 min.", "r²SCAN+rVV10 single point with band energies (36 atoms, 12 k-points, bands at 1 k-point): 9 s on 16 vCPUs (AMD EPYC).", "r²SCAN single point, 2 runs (36 atoms): 38 s (12 k-points) and 39 s (54 k-points) on 4 vCPUs (Intel Xeon).", "r²SCAN single point with band energies, 4 runs (36 atoms, 12 k-points): from 24 s (bands at 2 k-points) to 73 s (bands at 15 k-points) on 4 vCPUs, summing to 3.2 min.", "r²SCAN+SOC single point with band energies (36 atoms, 12 k-points, with a search for the band edges over many further k-points): 1.9 min on 16 vCPUs (Intel Xeon).", "Together these used 10 vCPU-hours."]}}